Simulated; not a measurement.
{"formula": "IrSbS", "space_group": "Pbca", "property": "point defect", "of": {"defect": "Cl on S's site"}, "method": {"name": "r²SCAN supercell at one k-point, searched from several starting structures in PBEsol, corrected for its size, and set against HSE06's band edges", "program": "VASP 6.6.1, with our DFT code for the band edges and the permittivity, and pydefect 0.10.1 for the correction"}, "notes": ["Charges from +1 to −1 were calculated, in a supercell of 96 atoms whose images lie 12.3 Å apart. There, at one mean-value k-point, away from Γ, VASP relaxed ten defect structures with PBEsol, and then, with r²SCAN, the best at each charge that the defect held. A relaxation stops, often at its first step in the second functional, once it is predicted to gain under 4 meV more in the first or 8 meV in the second, and that gain is counted. One that runs out of steps may have up to 50 meV left. The size correction (after Kumagai and Oba) uses a static permittivity of 17.3 to 19.3 by axis.", "Cl₂ is taken as no richer than at 1000 K and 1 bar, and all else is at 0 K.", "Only the nearest neighbours are listed, so longer bonds may be left out.", "The remaining notes are on the crystal's structure and ground state.", "The gap in r²SCAN is typically 20 to 30% too narrow, by our tests."], "caution": "Some of these results are doubtful; see the notes after them.", "values": {"host_band_gap_eV": 2.08, "stable_charges": [1, 0], "further_charges_may_be_stable": true, "transition_levels": [{"charges": "+1/0", "above_valence_band_eV": 1.92, "below_conduction_band_eV": 0.17}], "formation_energy_with_fermi_level_at_valence_band_top_eV": {"+1": 0.09, "0": 2.01}, "formation_energy_with_fermi_level_in_mid_gap_eV": 1.14, "growth_for_these_energies": {"favours_the_defect": "most", "chemical_potentials_from_elements_at_0_K_eV": {"Cl": -1.2, "S": -1.1}, "in_equilibrium_with": ["Cl₂ gas at 1000 K and 1 bar", "elemental Ir", "solid IrSb₂ from the Materials Project"]}, "unpaired_electrons": {"+1": 0, "0": 1}}, "structure": {"cell": {"a": 6.074, "b": 6.159, "c": 12.189}, "sites": [["Ir", "8c", 0.0102, 0.1755, 0.1202], ["Sb", "8c", 0.118, 0.061, 0.3203], ["S", "8c", 0.1226, 0.6905, 0.5675]], "relaxed_in": "r²SCAN", "starting_structure": "a guess, made by putting other elements into another crystal's structure, and relaxing or resizing it with learned potentials"}, "ground_state": {"method": "r²SCAN", "program": "our DFT code", "energy_above_hull_meV_per_atom": 0, "magnetic_order": "none"}, "notes_on_the_results": {"notes": ["Aligned by the mean electrostatic potential, HSE06's valence-band top lies 0.47 eV below r²SCAN's, and its conduction-band bottom 0.20 eV above r²SCAN's, whose gap is 1.42 eV with the supercell's settings. These values leave out spin–orbit coupling, which hardly changes the ground state's gap. Unless it is said below, a deep level stays put while those edges move, so its depth changes by that edge's shift.", "At a charge of 0 the electron has a wide orbital made of the band's own states, so that electron's energy is counted from the conduction-band bottom, and moves with it from r²SCAN to HSE06.", "At a charge of +1, it has 3 Ir at 2.52 Å and 1 Sb at 2.65 Å, where S had 3 Ir at 2.43 to 2.46 Å and 1 Sb at 2.52 Å. At a charge of 0, with one unpaired electron and 32% of the atoms' spin on two Ir, it has 3 Ir at 2.50 to 2.63 Å and 1 Sb at 2.62 Å, where S had 3 Ir at 2.43 to 2.46 Å and 1 Sb at 2.52 Å.", "The following capture's numbers are only for information, and aren't settled, since a carrier has a wide orbital, which so small a cell confines. At a charge of 0 the defect can capture a hole from the valence-band top, which frees 1.92 eV. The atoms then move, by 1.1 amu^½ Å in mass-weighted distance, and give 0.06 eV to phonons, so the emission peaks at 1.86 eV. Of that relaxation, 0.02 eV is the correction for the cell's size, mostly for the ions' polarisation beyond it. The motion and its forces are only those within the cell. They relax too little within the cell for the phonons' energy to be told from noise, but by a classical estimate the band is 0.13 eV wide at half its height at 300 K. As it came, that energy is 24 meV, for a Huang–Rhys factor of 2.4, which is only for information. The two states' parabolas cross 14.9 eV up, which is the classical barrier to capture without light. Any error in HSE06's gap passes into these energies.", "This method has missed carriers that trap themselves on low-spin Co in its oxides, so it may miss one on Ir here, and a level near a band edge may in truth be deeper. At a charge of −1 the extra electrons spread widely from each of the search's usual starting structures that settled in PBEsol, whose conduction band lies too low. So four distorted starting structures were relaxed again at a k-point where that band lies 0.15 eV higher. None gave a settled structure with those electrons localised in the gap. A DX centre isn't ruled out.", "With the Fermi level at the valence-band top, the formation energy is 4.11 eV at a charge of −1. By these runs that charge is never stable, and in a larger cell the defect may not keep it.", "Another form of this crystal is 4 meV per atom lower, so this one may be unstable to a distortion that this supercell can't hold."], "on_the_method": {"known_error": "Twenty donors' levels were 0.15 eV from measured ones on average, but the seven deeper than 0.1 eV were 0.4 off and the worst 1.4; formation energies were 0.5 eV off for Schottky and Frenkel pairs, nearly all in halides, and a like calculation of neutral oxygen vacancies was 0.8 eV off."}}, "run_times": {"this_property": ["Our DFT code, r²SCAN single point (24 atoms, 24 k-points): 16 s on 4 vCPUs (AMD EPYC).", "Our DFT code, HSE06 single point with band energies (24 atoms, 75 k-points, bands at 6 k-points): 7.0 min on 32 vCPUs (AMD EPYC).", "Our DFT code, r²SCAN single point with band energies (24 atoms, 75 k-points, bands at 4 k-points): 9 s on 16 vCPUs (AMD EPYC).", "Our DFT code, r²SCAN DFPT Γ-point phonons, permittivity and Born charges with their ground state (24 atoms, 48 k-points, further k-points of its own for the field's response): 2.7 min on 16 vCPUs (AMD EPYC).", "pydefect, finite-size charge corrections, 12 runs: 2 to 3 s each on 4 vCPUs, summing to 25 s.", "Its runs, timed or not, include those on the perfect crystal, and any on an element, but not those behind its hull of competing phases."]}}